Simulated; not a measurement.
{"formula": "Mg5PdIn2Ga2", "space_group": "P4/mbm", "property": "optical response and colour of a metal", "method": {"name": "r²SCAN", "program": "dft", "known_error": "In our tests on 21 metals, its reflectance near 633 nm missed the measured one by 4 percentage points in the median, but by 19 to 28 in copper, TiN and AuAl₂, and in an earlier test by 38 in VN."}, "notes": ["The spectrum is that of independent particles, without local fields or spin–orbit coupling. The free electrons' damping isn't calculated, but taken as 0.1 eV. The transitions between bands are smeared by 0.1 eV, and their lifetimes, which would smooth peaks and dips, are left out.", "A reflectance is a flat surface's at normal incidence, and the colour is that of its mirror reflection in daylight. They and ε are means over polarisations. The film is free-standing and has that mean ε, and the sunlight is AM1.5G. The sphere is far smaller than the wavelength, and a value for a range is a mean over photon energy. The dip is the lowest clear local minimum from 390 to 750 nm, and its place is only rough.", "The lowest plasmon is taken as the first energy at which ε₁ rises through zero with an ε₂ under 2, or under 5 if that zero is sharp. The strongest peak of energy loss can lie far higher. Over 8 eV ε₁ often grazes zero, so the plasmon can be many eV wide, and another zero could have counted. Its energy hasn't been tested against measurement."], "values": {"unscreened_plasma_energy_of_free_electrons_eV": 5.02, "least_unscreened_plasma_energy_over_polarisations_eV": 4.39, "polarisation_of_plasmon_and_onset": "along c", "lowest_plasmon_eV": 11.6, "interband_onset_eV": null, "reflectance_percent": {"450 nm": 73, "550 nm": 82, "633 nm": 82, "650 nm": 82}, "permittivity_at_633_nm": {"ε1": -28, "ε2": 19}, "dip_in_reflectance": {"wavelength_nm": 420, "reflectance_percent": 71}, "interband_ε2": {"0.5 eV": 189, "0.75 eV": 122, "1 eV": 76, "1.25 eV": 44, "1.5 eV": 31, "2 eV": 18, "3 eV": 10, "5 eV": 2.4}, "plasmonic_quality_−ε1/ε2_at_633_nm": 1.4, "colour_CIELAB": {"L*": 92, "a*": -2, "b*": 6, "C*": 6}, "sunlight_absorbed_by_an_opaque_piece_percent": 19, "daylight_through_a_10_nm_film_percent": 20, "width_of_hyperbolic_range_eV": 0.0, "absorption_of_a_small_sphere_in_water_um2_per_um3": {"400 to 700 nm": 11, "700 to 1350 nm": 1.9}, "mean_interband_ε2_from_800_to_2500_nm": 86}, "structure": {"cell": {"a": 11.659, "c": 3.046}, "sites": [["Mg", "2c", 0, 0.5, 0.5], ["Mg", "8j", 0.0298, 0.1909, 0.5], ["Pd", "2a", 0, 0, 0], ["In", "4g", 0.1884, 0.6884, 0], ["Ga", "4g", 0.3611, 0.8611, 0]], "relaxed_in": "r²SCAN", "starting_structure": "a calculated one from the Alexandria database"}, "ground_state": {"method": "r²SCAN", "program": "dft", "energy_above_hull_meV_per_atom": 77, "magnetic_order": "none"}, "notes_on_the_results": {"notes": ["The free electrons' plasma energy is 5.02 eV (4.4 across c and 6.1 along c). The plasmon is given for light polarised along c, where the crystal conducts best. With the transitions between bands, the lowest plasmon lies at 11.60 eV, where that polarisation's ε₁ rises through zero and ε₂, with the free electrons' part, is 0.32.", "For light polarised along c, the ε₂ of the transitions between bands is already over 1 at 0.3 eV, the lowest energy that is looked at, so no onset is given. A clear window, in which it stays under 1 just above the plasmon, is looked for only where the plasmon lies under 5 eV.", "At 633 nm, depending on the polarisation, it reflects 81% across c and 84% along c, a contrast of 4 points by the unrounded values.", "The absorption of a small sphere of it in water has no strong, clear peak between 0.5 and 5 eV, but rises to 153 μm² per μm³ by 5 eV. The sphere's plasmon needs ε₁ near −3.5 and a small ε₂."]}, "run_times": {"this_property": ["r²SCAN single point with independent-particle optics (20 atoms, 144 k-points, 72-point k-mesh for the optics, 250 bands, k·p interpolation between the k-points): 5.0 min on 4 vCPUs (Intel Xeon)."]}}